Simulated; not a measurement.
{"formula": "MgZr2Ag", "space_group": "P4mm", "property": "optical response and colour of a metal", "method": {"name": "r²SCAN", "program": "dft", "known_error": "In our tests on 21 metals, its reflectance near 633 nm missed the measured one by 4 percentage points in the median, but by 19 to 28 in copper, TiN and AuAl₂, and in an earlier test by 38 in VN."}, "notes": ["The spectrum is that of independent particles, without local fields or spin–orbit coupling. The free electrons' damping isn't calculated, but taken as 0.1 eV. The transitions between bands are smeared by 0.1 eV, and their lifetimes, which would smooth peaks and dips, are left out.", "A reflectance is a flat surface's at normal incidence, and the colour is that of its mirror reflection in daylight. They and ε are means over polarisations. The film is free-standing and has that mean ε, and the sunlight is AM1.5G. The sphere is far smaller than the wavelength, and a value for a range is a mean over photon energy.", "r²SCAN puts the filled d bands of Ag too high, so any transitions from them begin too low, in a true metal by some tenths of an eV.", "The lowest plasmon is taken as the first energy at which ε₁ rises through zero with an ε₂ under 2, or under 5 if that zero is sharp. The strongest peak of energy loss can lie far higher. Over 8 eV ε₁ often grazes zero, so the plasmon can be many eV wide, and another zero could have counted. Its energy hasn't been tested against measurement."], "values": {"unscreened_plasma_energy_of_free_electrons_eV": 3.99, "polarisation_of_plasmon_and_onset": "none, as they are those of the mean ε", "lowest_plasmon_eV": 12.88, "interband_onset_eV": null, "reflectance_percent": {"450 nm": 57, "550 nm": 61, "633 nm": 64, "650 nm": 64}, "permittivity_at_633_nm": {"ε1": -8.9, "ε2": 25}, "interband_ε2": {"0.5 eV": 35, "0.75 eV": 36, "1 eV": 38, "1.25 eV": 35, "1.5 eV": 32, "2 eV": 23, "3 eV": 13, "5 eV": 5.5}, "plasmonic_quality_−ε1/ε2_at_633_nm": 0.35, "colour_CIELAB": {"L*": 82, "a*": 1, "b*": 4, "C*": 4}, "sunlight_absorbed_by_an_opaque_piece_percent": 39, "daylight_through_a_10_nm_film_percent": 21, "width_of_hyperbolic_range_eV": 0.0, "absorption_of_a_small_sphere_in_water_um2_per_um3": {"400 to 700 nm": 15, "700 to 1350 nm": 4.1}, "mean_interband_ε2_from_800_to_2500_nm": 35}, "structure": {"cell": {"a": 3.196, "c": 8.319}, "sites": [["Mg", "1a", 0, 0, 0], ["Zr", "1a", 0, 0, 0.4507], ["Zr", "1b", 0.5, 0.5, 0.7106], ["Ag", "1b", 0.5, 0.5, 0.2055]], "relaxed_in": "r²SCAN", "starting_structure": "a calculated one from the Alexandria database"}, "ground_state": {"method": "r²SCAN", "program": "dft", "energy_above_hull_meV_per_atom": 8, "magnetic_order": "none"}, "notes_on_the_results": {"notes": ["The mean ε₁ first rises through zero at 0.71 eV, but with an ε₂ of 40 that is too damped to count as a plasmon. The lowest zero that is sharp, or has little loss, is the plasmon at 12.88 eV.", "The mean ε₂ of the transitions between bands is already over 1 at 0.3 eV, the lowest energy that is looked at, so no onset is given. A clear window, in which it stays under 1 just above the plasmon, is looked for only where the plasmon lies under 5 eV.", "At 633 nm, depending on the polarisation, it reflects 61% across c and 71% along c, a contrast of 10 points.", "The absorption of a small sphere of it in water has no strong, clear peak between 0.5 and 5 eV, but rises to 99 μm² per μm³ by 5 eV. The sphere's plasmon needs ε₁ near −3.5 and a small ε₂.", "From 1.32 eV to 1.57 eV, ε₁ is negative for one polarisation and positive for another, and that is the widest of several such stretches. But to count as hyperbolic it has to be larger in size than ε₂ in both, and no such range is 0.05 eV wide. Within that stretch it comes nearest at 1.38 eV, where ε is 3.0 + 35i across c and −3.0 + 38i along c."]}, "run_times": {"this_property": ["r²SCAN single point with independent-particle optics (4 atoms, 726 k-points, 363-point k-mesh for the optics, 63 bands, k·p interpolation between the k-points): 33 s on 4 vCPUs (AMD EPYC)."]}}